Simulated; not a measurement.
{"material": "amorphous Hf₆₃La₃₇ oxide", "nominal_atomic_percent": {"Hf": 22.38, "La": 13.14, "O": 64.48}, "how_its_cells_were_made": "The learned potential PET-MAD-S 1.6 cooled 6 melts of about 101 atoms (starting temperature 4300 to 4500 K) at 96 to 99 K/ps, with its pressure corrected to DFT's, to 45% of their starting temperature, and then to 300 K in a few ps. VASP, in r²SCAN+rVV10 without spin, then relaxed each glass's atoms and volume at 0 K. Springs kept the hot anions from pairing. So fast a quench leaves more disorder than a real glass has, and the composition may really crystallise or unmix.", "cell": "Number 2 of 6. One cell's values scatter about the glass's.", "atoms_in_the_cell": {"Hf": 22, "La": 12, "O": 62}, "structure": {"method": "A learned potential's quench, last relaxed in r²SCAN+rVV10 by our DFT code.", "cubic_cell_side_angstrom": 11.095, "positions_angstrom": {"Hf": [[4.84, 3.13, 4.25], [3.0, 2.18, 0.89], [1.08, 10.36, 3.92], [4.09, 9.85, 2.61], [9.49, 2.8, 4.38], [6.79, 0.66, 4.48], [2.04, 4.31, 3.37], [8.91, 4.91, 10.48], [7.15, 10.06, 8.04], [8.15, 5.41, 2.73], [6.88, 2.78, 1.51], [7.05, 8.1, 0.12], [9.17, 10.89, 1.83], [6.99, 5.68, 6.14], [9.78, 7.26, 8.47], [2.71, 7.54, 4.47], [1.45, 1.72, 5.87], [4.4, 7.63, 8.5], [4.96, 6.01, 2.52], [3.07, 2.04, 8.74], [10.88, 2.84, 1.58], [9.8, 10.47, 9.36]], "La": [[1.23, 9.19, 7.22], [4.43, 10.46, 6.33], [10.33, 2.62, 8.46], [1.63, 10.03, 10.9], [10.53, 6.2, 5.26], [5.6, 0.19, 10.9], [10.81, 7.73, 1.94], [6.73, 2.25, 7.48], [5.14, 4.71, 10.16], [1.62, 5.56, 10.57], [7.2, 8.56, 3.5], [3.56, 4.9, 6.82]], "O": [[8.53, 0.75, 8.5], [10.59, 9.85, 2.85], [7.19, 4.49, 0.41], [10.12, 3.25, 10.87], [3.0, 9.64, 4.58], [2.89, 3.38, 10.33], [1.45, 4.03, 1.43], [7.39, 9.75, 10.09], [9.58, 5.64, 1.28], [1.24, 7.61, 0.29], [6.0, 1.89, 3.09], [6.91, 10.85, 6.26], [8.93, 9.13, 7.92], [3.07, 9.1, 8.77], [8.16, 3.83, 8.81], [10.54, 5.53, 9.36], [3.2, 7.37, 6.38], [8.61, 4.67, 4.74], [8.69, 6.47, 6.92], [2.09, 9.55, 2.17], [5.28, 2.53, 0.3], [5.47, 7.37, 10.15], [6.77, 6.79, 1.83], [3.59, 3.16, 2.61], [2.75, 0.76, 7.13], [2.72, 3.34, 5.15], [7.96, 2.05, 5.36], [5.59, 6.04, 7.55], [0.09, 3.79, 3.61], [8.46, 8.92, 1.45], [5.64, 0.4, 8.52], [3.76, 5.42, 4.13], [0.54, 10.95, 5.81], [4.22, 7.8, 3.08], [8.37, 6.92, 10.08], [3.17, 0.76, 10.28], [5.8, 4.06, 5.81], [10.69, 2.62, 6.02], [1.8, 1.15, 3.99], [1.36, 6.22, 3.57], [5.72, 8.79, 7.5], [3.93, 0.45, 1.6], [0.24, 0.48, 8.86], [4.62, 3.18, 8.25], [5.48, 10.2, 4.06], [1.12, 1.46, 1.01], [10.31, 10.55, 0.18], [7.7, 1.04, 0.95], [3.29, 5.93, 8.96], [11.03, 8.82, 9.23], [8.11, 10.68, 3.54], [1.63, 3.07, 7.78], [0.21, 7.08, 7.19], [6.46, 6.61, 4.56], [0.84, 8.36, 4.8], [10.06, 1.42, 2.86], [9.14, 7.01, 3.58], [6.18, 4.38, 2.93], [5.07, 1.54, 5.47], [3.98, 5.55, 0.94], [5.61, 9.32, 1.27], [8.7, 3.42, 2.43]]}}, "density": {"method": "The volume that VASP's r²SCAN+rVV10 gave after the learned potential's quench.", "known_error": "It was 4% from the measured density (root mean square) in 45 oxide glasses and dense films.", "g_per_cm3": 8.01}, "thermal_conductivity": {"method": "Calculated by the harmonic theory of Allen and Feldman, in r²SCAN+rVV10 without spin, by our plane-wave PAW DFT code. That relaxed the cell's atoms again at its volume, to 0.003 eV/Å, and found its force constants by perturbation theory, at 500 eV and Γ. They were interpolated to 4×4×4 wavevectors, with the long-ranged forces of the Born charges. A mode's diffusivity sums its couplings to the others by the heat flux, and we gave that sum's delta function a Gaussian's standard deviation of 1 meV, which is four spacings of the lower half of the modes. The modes have Bose–Einstein statistics, and the structure is frozen at every temperature. Anharmonicity, the long free paths of sound waves, any electrons' heat and a film's interfaces are left out.", "known_error": "It usually reads low, and it failed its check on films. For about 55 bulk oxide glasses at room temperature, it gave a median 0.8 of the measured value, and 0.65 to 1.1 for eight in ten. About a quarter of those were measured as diffusivities, which we multiplied by our own heat capacities. For 19 oxide and nitride films the median was 0.8 too, but that range was 0.5 to 1.6, and it predicted the changes between one laboratory's films no better than assuming none. In–Zn and In–Ga–Zn oxides read 0.45 to 0.75, and no oxide of Hf or Zr could be checked. Other temperatures are nearly unchecked, and the cold values can be much lower still, as Si₃N₄'s was at 100 K.", "at_300_k_w_per_m_k": 0.753, "along_x_y_and_z_at_300_k_w_per_m_k": [0.734, 0.746, 0.777], "by_temperature_w_per_m_k": {"100 K": 0.403, "150 K": 0.539, "200 K": 0.637, "250 K": 0.705, "300 K": 0.753, "400 K": 0.81, "500 K": 0.842, "600 K": 0.861}}, "dielectric_response": {"method": "Perturbation theory in r²SCAN+rVV10 by our DFT code, on a shifted 2×2×2 mesh, with the ions' part from the harmonic modes at Γ. One soft mode can dominate that part in a cell.", "known_error": "These weren't themselves checked against measurements. In 356 oxide cells both constants were a median 2% above those of a method in VASP, whose static constant erred by about 25% against measured oxides. That one was 1.6 to 1.8 times too high for five of nine films with much La or Zr, and only 0.4 to 0.6 of the four highest measured constants, those of Nb₂O₅, SrTa₂O₆, LaLuO₃ and a bismuth borate.", "electronic_dielectric_constant": 4.2, "static_dielectric_constant": 23.1, "mean_born_charges_e": {"Hf": 4.88, "La": 4.19, "O": -2.54}}, "run_times": ["r²SCAN+rVV10 relaxation, perturbation theory with a field and Allen–Feldman sums in our DFT code (96 atoms): 759 s on 16 vCPUs (AMD EPYC)."]}